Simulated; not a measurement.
{"formula": "NH4NO3", "space_group": "P-42_1m", "property": "spin–orbit splittings at the band edges", "method": {"name": "r²SCAN with spin–orbit coupling", "program": "dft", "known_error": "In our tests on 11 semiconductors with no atom heavier than tellurium, r²SCAN's split-off energies were typically 5% under the measured ones (in Carrier and Wei, arXiv:cond-mat/0403409), while its gaps are usually too narrow, and its spin splittings have had only one test against measurement (Sakano et al., arXiv:1205.3005)."}, "notes": ["The bands, and so the gap, were made self-consistent with spin–orbit coupling, with no atom moved.", "The remaining notes are on the crystal's structure and ground state.", "In a crystal of molecules, the gap in r²SCAN+rVV10 was typically 35 to 45% narrower than by G₀W₀ in our tests."], "structure": {"cell": {"a": 5.568, "c": 4.716}, "sites": [["N", "2a", 0, 0, 0], ["N", "2c", 0, 0.5, 0.4553], ["H", "8f", 0.0256, 0.1482, 0.8737], ["O", "2c", 0, 0.5, 0.1923], ["O", "4e", 0.3615, 0.8615, 0.4121]], "relaxed_in": "r²SCAN+rVV10", "starting_structure": "a calculated one from the Materials Project"}, "values": {"r²SCAN_gap_without_the_coupling_eV": 3.69, "r²SCAN_gap_with_the_coupling_eV": 3.69, "valence_top_at": "A", "conduction_bottom_at": "M", "valence_spin_splitting_meV": 0, "conduction_spin_splitting_meV": 0}, "ground_state": {"method": "r²SCAN+rVV10", "program": "dft", "energy_above_hull_meV_per_atom": 209, "magnetic_order": "none"}, "notes_on_the_results": {"notes": ["Without the coupling, neither edge is a threefold level that lies clear of the other bands, so no split-off energy is given.", "Spins at the valence edge: the band's two branches lie within 1 meV of each other. At A the level is fourfold, or nearly, so no one linear coefficient describes it.", "Spins at the conduction edge: the band's two branches lie within 1 meV of each other. At M the level is fourfold, or nearly, so no one linear coefficient describes it.", "The remaining notes are on the crystal's structure and ground state.", "Another structure of this formula, one from the Materials Project in space group P1, made of separate H₂O and N₂O groups, lies 97 meV per atom below the crystal."]}, "run_times": {"this_property": ["r²SCAN single point, 2 runs (18 atoms): 12 s (72 k-points) and 19 s (250 k-points) on 4 vCPUs (Intel Xeon).", "r²SCAN single point with band energies, 2 runs (18 atoms, 72 k-points): 19 s (bands at 33 k-points) and 23 s (bands at 62 k-points) on 4 vCPUs (Intel Xeon).", "r²SCAN+SOC single point with band energies (18 atoms, 72 k-points, with a search for the band edges over many further k-points): 24 s on 16 vCPUs (Intel Xeon).", "Together these used 11 vCPU-minutes."]}}